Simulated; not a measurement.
{"series": "decomposition of an adsorbed fragment, as the crystal changes (reaction: PH* → P* + H*; face: (001)-2×1; cover of the other sites: none; strain: that of growth on Si; bridging the two atoms of one dimer (Si and Si))", "what_changes": "the crystal", "about": "These values are gathered from the members' own records, and the series may have further members that aren't given here. A pair of members is compared in the methods that have both. The methods disagree on it if two put it in opposite orders, each by more than any stated margin, and it's otherwise too close to tell if one is within that margin. Signs are counted likewise. A percentage is null where the mean size is within the margin. Agreement between methods doesn't show that they're right.", "quantities": [{"quantity": "the barrier from the lowest earlier minimum on the surface to the saddle, in eV", "methods_and_checks": ["Plane-wave PAW DFT on slabs in the DFT code, with no zero-point terms. A learned potential proposed the structures, r²SCAN+rVV10 converged them, and any other method is a single point on those. This sort of step missed our check against measurements. Against a barrier that we estimated from the measured lifetime of SiH₃ on Si(001) and an assumed prefactor, with zero-point terms added and the lowest of our mechanisms, r²SCAN+rVV10 was 0.34 eV too low (36% of its size). On the same structures the error was 0.34 eV (37%) in HSE06-D3(BJ), 0.53 eV (56%) in rev-vdW-DF2, 0.40 eV (43%) in RPBE. RPBE has no dispersion term, so can put a state that dispersion binds, as it does a large adsorbed molecule, far too high. The methods' agreement is therefore also counted without it."], "members": [{"member": "Si", "note": "Its own record lists a doubt.", "r²SCAN+rVV10": 0.91, "HSE06-D3(BJ)": 1.09, "rev-vdW-DF2": 0.86, "RPBE": 0.89}, {"member": "Si₀.₅Ge₀.₅", "r²SCAN+rVV10": 0.83, "HSE06-D3(BJ)": 1.03, "rev-vdW-DF2": 0.78, "RPBE": 0.81}], "agreement": {"margin": 0.03, "all methods but RPBE": {"on_each_member's_sign": {"agree": 2, "disagree": 0}, "on_each_pair's_order": {"agree": 1, "disagree": 0}}, "all methods": {"on_each_member's_sign": {"agree": 2, "disagree": 0}, "on_each_pair's_order": {"agree": 1, "disagree": 0}}, "HSE06-D3(BJ) against r²SCAN+rVV10": {"on_each_member's_sign": {"agree": 2, "disagree": 0}, "on_each_pair's_order": {"agree": 1, "disagree": 0}, "mean_difference": 0.19, "mean_absolute_difference_as_percent_of_the_mean_size": 21.8, "mean_absolute_difference_in_changes_between_members_as_percent_of_their_mean_size": 25.0}, "rev-vdW-DF2 against r²SCAN+rVV10": {"on_each_member's_sign": {"agree": 2, "disagree": 0}, "on_each_pair's_order": {"agree": 1, "disagree": 0}, "mean_difference": -0.05, "mean_absolute_difference_as_percent_of_the_mean_size": 5.7, "mean_absolute_difference_in_changes_between_members_as_percent_of_their_mean_size": 0.0}, "RPBE against r²SCAN+rVV10": {"on_each_member's_sign": {"agree": 2, "disagree": 0}, "on_each_pair's_order": {"agree": 1, "disagree": 0}, "mean_difference": -0.02, "mean_absolute_difference_as_percent_of_the_mean_size": 2.3, "mean_absolute_difference_in_changes_between_members_as_percent_of_their_mean_size": 0.0}}}, {"quantity": "the largest rise on the whole way from the reactants to the products, any desorption included, in eV", "methods_and_checks": ["Plane-wave PAW DFT on slabs in the DFT code, with no zero-point terms. A learned potential proposed the structures, r²SCAN+rVV10 converged them, and any other method is a single point on those. This sort of step missed our check against measurements. Against a barrier that we estimated from the measured lifetime of SiH₃ on Si(001) and an assumed prefactor, with zero-point terms added and the lowest of our mechanisms, r²SCAN+rVV10 was 0.34 eV too low (36% of its size). On the same structures the error was 0.34 eV (37%) in HSE06-D3(BJ), 0.53 eV (56%) in rev-vdW-DF2, 0.40 eV (43%) in RPBE. RPBE has no dispersion term, so can put a state that dispersion binds, as it does a large adsorbed molecule, far too high. The methods' agreement is therefore also counted without it."], "members": [{"member": "Si", "note": "Its own record lists a doubt.", "r²SCAN+rVV10": 0.91, "HSE06-D3(BJ)": 1.09, "rev-vdW-DF2": 0.86, "RPBE": 0.89}, {"member": "Si₀.₅Ge₀.₅", "r²SCAN+rVV10": 0.83, "HSE06-D3(BJ)": 1.03, "rev-vdW-DF2": 0.78, "RPBE": 0.81}], "agreement": {"margin": 0.03, "all methods but RPBE": {"on_each_member's_sign": {"agree": 2, "disagree": 0}, "on_each_pair's_order": {"agree": 1, "disagree": 0}}, "all methods": {"on_each_member's_sign": {"agree": 2, "disagree": 0}, "on_each_pair's_order": {"agree": 1, "disagree": 0}}, "HSE06-D3(BJ) against r²SCAN+rVV10": {"on_each_member's_sign": {"agree": 2, "disagree": 0}, "on_each_pair's_order": {"agree": 1, "disagree": 0}, "mean_difference": 0.19, "mean_absolute_difference_as_percent_of_the_mean_size": 21.8, "mean_absolute_difference_in_changes_between_members_as_percent_of_their_mean_size": 25.0}, "rev-vdW-DF2 against r²SCAN+rVV10": {"on_each_member's_sign": {"agree": 2, "disagree": 0}, "on_each_pair's_order": {"agree": 1, "disagree": 0}, "mean_difference": -0.05, "mean_absolute_difference_as_percent_of_the_mean_size": 5.7, "mean_absolute_difference_in_changes_between_members_as_percent_of_their_mean_size": 0.0}, "RPBE against r²SCAN+rVV10": {"on_each_member's_sign": {"agree": 2, "disagree": 0}, "on_each_pair's_order": {"agree": 1, "disagree": 0}, "mean_difference": -0.02, "mean_absolute_difference_as_percent_of_the_mean_size": 2.3, "mean_absolute_difference_in_changes_between_members_as_percent_of_their_mean_size": 0.0}}}, {"quantity": "the reaction energy, in eV", "methods_and_checks": ["Plane-wave PAW DFT on slabs in the DFT code, with no zero-point terms. A learned potential proposed the structures, r²SCAN+rVV10 converged them, and any other method is a single point on those. This sort of step missed our check against measurements. Against a barrier that we estimated from the measured lifetime of SiH₃ on Si(001) and an assumed prefactor, with zero-point terms added and the lowest of our mechanisms, r²SCAN+rVV10 was 0.34 eV too low (36% of its size). On the same structures the error was 0.34 eV (37%) in HSE06-D3(BJ), 0.53 eV (56%) in rev-vdW-DF2, 0.40 eV (43%) in RPBE. RPBE has no dispersion term, so can put a state that dispersion binds, as it does a large adsorbed molecule, far too high. The methods' agreement is therefore also counted without it."], "members": [{"member": "Si", "note": "Its own record lists a doubt.", "r²SCAN+rVV10": -0.05, "HSE06-D3(BJ)": 0.12, "rev-vdW-DF2": 0.11, "RPBE": 0.11}, {"member": "Si₀.₅Ge₀.₅", "r²SCAN+rVV10": 0.03, "HSE06-D3(BJ)": 0.2, "rev-vdW-DF2": 0.09, "RPBE": 0.09}], "agreement": {"margin": 0.03, "all methods but RPBE": {"on_each_member's_sign": {"agree": 0, "disagree": 1, "too_close_to_tell": 1}, "on_each_pair's_order": {"agree": 0, "disagree": 0, "too_close_to_tell": 1}}, "all methods": {"on_each_member's_sign": {"agree": 0, "disagree": 1, "too_close_to_tell": 1}, "on_each_pair's_order": {"agree": 0, "disagree": 0, "too_close_to_tell": 1}}, "HSE06-D3(BJ) against r²SCAN+rVV10": {"on_each_member's_sign": {"agree": 0, "disagree": 1, "too_close_to_tell": 1}, "on_each_pair's_order": {"agree": 1, "disagree": 0}, "mean_difference": 0.17, "mean_absolute_difference_as_percent_of_the_mean_size": 425.0, "mean_absolute_difference_in_changes_between_members_as_percent_of_their_mean_size": 0.0}, "rev-vdW-DF2 against r²SCAN+rVV10": {"on_each_member's_sign": {"agree": 0, "disagree": 1, "too_close_to_tell": 1}, "on_each_pair's_order": {"agree": 0, "disagree": 0, "too_close_to_tell": 1}, "mean_difference": 0.11, "mean_absolute_difference_as_percent_of_the_mean_size": 275.0, "mean_absolute_difference_in_changes_between_members_as_percent_of_their_mean_size": 125.0}, "RPBE against r²SCAN+rVV10": {"on_each_member's_sign": {"agree": 0, "disagree": 1, "too_close_to_tell": 1}, "on_each_pair's_order": {"agree": 0, "disagree": 0, "too_close_to_tell": 1}, "mean_difference": 0.11, "mean_absolute_difference_as_percent_of_the_mean_size": 275.0, "mean_absolute_difference_in_changes_between_members_as_percent_of_their_mean_size": 125.0}}}]}